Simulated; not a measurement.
{"formula": "SrLaFeRuO6", "space_group": "Pc", "property": "dielectric response", "method": {"name": "r²SCAN+U (U = 2.5 eV on Fe) finite displacements for the vibrations and the Born charges, by forces and Berry phases, and HSE06 perturbation theory for the electronic permittivity, at 0 K, in its magnetic order", "program": "dft", "known_error": "In our tests of this method on magnetic insulators in which HSE06 gave a value, most of them with a U, the electronic permittivity was typically 5% from the measured one (12 crystals, whose mean errors reached 10%), and the static one typically 7% (15, many measured at room temperature, whose mean errors reached 21%), but no tested crystal had a moment on a 4d or 5d metal."}, "notes": ["Perturbation theory here doesn't take r²SCAN with spin, so the electronic permittivity is HSE06's, on the same structure.", "The indices and the reflectance, at normal incidence, hold well below the gap and above the vibrations, and the polarisability is by Clausius and Mossotti's relation. A single permittivity is a mean over directions, and the single index and the reflectance follow from the mean electronic permittivity. The principal indices are listed lowest first, and the birefringence is their spread.", "Tensors have x along a and y in the plane of a and b, and a Born tensor is that of the atom at its site's listed position, with a row for each direction of the field. An element's sites are numbered in the structure's order.", "The listed frequencies are harmonic, at Γ and transverse, with each degenerate set given once. Stability away from Γ wasn't calculated.", "The static permittivity is for a cell that keeps its shape, so it leaves out any part from a piezoelectric strain.", "The remaining notes are on the crystal's structure and ground state.", "r²SCAN+U can choose the wrong magnetic order, or give one to a crystal that really has none."], "caution": "Some of these results are doubtful; see the notes after them.", "structure": {"cell": {"a": 5.558, "b": 5.549, "c": 9.713, "beta": 125.36}, "sites": [["Sr", "2a", 0, 0.2252, 0], ["La", "2a", 0.4952, 0.2844, 0.5031], ["Fe", "2a", 0.7474, 0.244, 0.2502], ["Ru", "2a", 0.2458, 0.2495, 0.7506], ["O", "2a", 0.001, 0.4752, 0.7826], ["O", "2a", 0.0768, 0.0311, 0.2863], ["O", "2a", 0.4352, 0.477, 0.2214], ["O", "2a", 0.4986, 0.0376, 0.7125], ["O", "2a", 0.5541, 0.262, 1.002], ["O", "2a", 0.927, 0.2425, 0.4993]], "relaxed_in": "r²SCAN+U (U = 2.5 eV on Fe)", "starting_structure": "a calculated one from the Materials Project"}, "values": {"static_permittivity": 27.1, "electronic_permittivity": 6.19, "ionic_permittivity": 21.0, "refractive_index": 2.49, "principal_refractive_indices": [2.458, 2.489, 2.513], "birefringence": 0.055, "reflectance_below_the_gap": 0.182, "electronic_polarisability_Å3_per_formula_unit": 18.5, "static_permittivity_tensor": [[26.1, 0, -0.9], [0, 29.2, 0], [-0.9, 0, 26.1]], "electronic_permittivity_tensor": [[6.08, 0, -0.1], [0, 6.2, 0], [-0.1, 0, 6.28]], "born_charges_e": [{"site": "Sr", "mean": 2.6, "tensor": [[2.6, -0.06, 0.01], [0.23, 2.66, -0.54], [0.08, -0.06, 2.54]]}, {"site": "La", "mean": 4.27, "tensor": [[4.39, -0.05, -0.23], [0.78, 4.17, 0.76], [0.04, -0.18, 4.26]]}, {"site": "Fe", "mean": 5.42, "tensor": [[5.03, 0.81, 0.55], [-0.13, 5.33, -0.03], [-0.51, 0.06, 5.92]]}, {"site": "Ru", "mean": 4.23, "tensor": [[4.34, 1.9, -0.31], [1.16, 4.76, -0.45], [-0.55, 0.07, 3.57]]}, {"site": "O1", "mean": -2.12, "tensor": [[-2.42, 0.35, -0.36], [0.38, -2.4, 0.07], [-0.06, 0.16, -1.53]]}, {"site": "O2", "mean": -3.35, "tensor": [[-3.33, 1.84, 0.07], [1.81, -4.34, -0.62], [-0.13, -0.35, -2.37]]}, {"site": "O3", "mean": -2.58, "tensor": [[-2.68, 1.03, 0.32], [0.8, -2.75, 0.05], [0.28, 0.12, -2.33]]}, {"site": "O4", "mean": -3.11, "tensor": [[-3.97, 1.8, 0.38], [1.66, -3.81, 0.29], [0.79, 0.17, -1.56]]}, {"site": "O5", "mean": -2.6, "tensor": [[-1.68, -0.15, -0.59], [0, -2.08, 1.22], [0.1, -0.25, -4.04]]}, {"site": "O6", "mean": -2.76, "tensor": [[-2.26, -0.19, 0.15], [-0.19, -1.55, -0.98], [-0.03, -0.22, -4.47]]}], "infrared_active_frequencies_cm-1": [87, 91, 96, 117, 122, 125, 134, 137, 139, 147, 151, 151, 157, 159, 161, 172, 174, 194, 233, 238, 244, 251, 257, 268, 274, 274, 280, 282, 294, 300, 306, 306, 315, 319, 340, 343, 361, 366, 368, 375, 384, 393, 396, 427, 444, 513, 521, 532, 543, 550, 551, 557, 560, 570, 586, 682, 700], "permittivity_that_each_adds": [0.01, 0.01, 0.0, 0.3, 0.41, 0.62, 0.51, 0.75, 0.2, 0.2, 1.01, 0.2, 1.28, 1.3, 0.59, 0.0, 0.14, 0.0, 0.39, 0.78, 0.59, 1.64, 1.23, 0.32, 1.74, 0.03, 0.29, 0.65, 0.09, 0.15, 0.05, 0.0, 0.17, 0.25, 0.46, 0.45, 0.7, 0.6, 0.02, 0.24, 0.01, 0.04, 0.02, 0.04, 0.01, 0.12, 0.12, 0.37, 0.24, 0.46, 0.29, 0.0, 0.66, 0.04, 0.15, 0.02, 0.0], "other_optical_frequencies_cm-1": [], "highest_polar_longitudinal_frequency_cm-1": 741}, "ground_state": {"method": "r²SCAN+U", "program": "dft", "energy_above_hull_meV_per_atom": 8, "magnetic_order": "antiferromagnetic"}, "notes_on_the_results": {"notes": ["Of the 21.0 that the ions add to the mean permittivity, 1.74 comes from the vibration at 274 cm⁻¹ (kinetic energy 52% O and 46% Fe). The lowest vibration that adds 0.1 or more is at 117 cm⁻¹ (72% Sr and 15% La), and adds 0.30. The polar vibrations' mean frequency, weighted by what each adds and taken over inverse squares, is 202 cm⁻¹.", "The lowest optical vibration's kinetic energy is 73% La and 17% Sr, and the highest one's 100% O.", "Where the gap without exact exchange is narrow or closed, as it is here, HSE06's electronic permittivity can be far off.", "Whether it has a gap depends on its magnetic state, since it is a metal in at least one other that was tried.", "For comparison, the crystal was relaxed again and calculated wholly in PBEsol, with a U of 3.5 eV on Fe and 3.5 eV on Ru. Its volume there is 1.2% smaller. Its gap on the k-mesh is then 1.06 eV. That gives a mean electronic permittivity of 8.24 and a static one of 28.9, with the lowest vibration at 90 cm⁻¹. That relaxation, and any run in PBEsol with phonons or Berry phases, count in this record's times, but not in its values.", "The remaining notes are on the crystal's structure and ground state.", "Against the structure on which the magnetic orders were first compared, the lowest one's relaxation shifts atoms by up to 0.05 Å.", "The crystal has moments on Ru, which has no U, and in our tests on such compounds the gap in r²SCAN+U was typically a third of HSE06's.", "The ground state leaves out spin–orbit coupling, which is strong on Ru, and can change or remove the moments, and with them the order and any gap."]}, "run_times": {"this_property": ["r²SCAN+U finite-difference Γ-point phonons with their ground state (40 atoms, 90 k-points, spin-polarised): 67 min on 16 vCPUs (AMD EPYC).", "r²SCAN+U single point with Berry-phase polarisation, 61 runs (40 atoms, 140 k-points, spin-polarised): 75 s to 13 min each on 16 vCPUs, summing to 2.9 h.", "HSE06 single point (40 atoms, 16 k-points, spin-polarised): 18 min on 16 vCPUs (AMD EPYC).", "HSE06 DFPT permittivity and Born charges with their ground state (40 atoms, 16 k-points, further k-points of its own for the field's response, spin-polarised): 29 min on 32 vCPUs (Intel Xeon).", "PBEsol+U single point, 2 runs (40 atoms, 16 k-points, spin-polarised): 25 to 32 s each on 4 vCPUs (AMD EPYC).", "PBEsol+U single point (40 atoms, 90 k-points, spin-polarised): 46 s on 16 vCPUs (AMD EPYC).", "PBEsol+U search for the lowest filling of the orbitals (40 atoms, 6 k-points, spin-polarised, light settings): 4.9 min on 4 vCPUs (AMD EPYC).", "PBEsol+U relaxation (40 atoms, 16 k-points, spin-polarised, 7 steps): 30 s on 16 vCPUs (AMD EPYC).", "PBEsol+U single point with band energies, 2 runs (40 atoms, 90 k-points, spin-polarised): 5.7 min (bands at 75 k-points) and 7.1 min (bands at 44 k-points) on 16 vCPUs (Intel Xeon).", "PBEsol+U DFPT Γ-point phonons, permittivity and Born charges with their ground state (40 atoms, 48 k-points, further k-points of its own for the field's response, spin-polarised): 24 min on 16 vCPUs (AMD EPYC).", "Together these used 95 vCPU-hours."]}}